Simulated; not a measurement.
{"formula": "Ca4YMg5", "space_group": "P4/mmm", "property": "plasma frequency and Fermi velocity", "method": {"name": "r²SCAN", "program": "The DFT code and BoltzTraP2 26.3.1", "known_error": "In our tests on 28 metals, its plasma frequencies missed the measured ones by 13% in the median and were mostly too high, most of all in the magnets Fe and FeSn, at 1.7 and 2.6 times the measured."}, "notes": ["BoltzTraP2 interpolated the bands from 1197 irreducible k-points. The sums over the Fermi surface are at 300 K, without spin–orbit coupling. The plasma frequency is Drude's, unscreened. All electrons are taken to have one mean free path λ, which isn't calculated. Correlations that make electrons heavier are left out.", "These are the figures of the magnetic order that is given, and can change much with that order."], "caution": "The crystal's structure or ground state is in some doubt; see the notes after the results.", "values": {"plasma_frequency_eV": 4.42, "rms_fermi_velocity_1e5_m_per_s": 5.53, "resistivity_times_mean_free_path_1e-16_ohm_m2": 14.8, "lowest_plasma_frequency_eV": 4.16, "highest_plasma_frequency_eV": 4.55, "resistivity_times_mean_free_path_along_best_axis_1e-16_ohm_m2": 14.4, "resistivity_times_mean_free_path_along_worst_axis_1e-16_ohm_m2": 15.6, "spin_polarisation_of_current_percent": -6}, "structure": {"cell": {"a": 3.908, "c": 20.017}, "sites": [["Ca", "2g", 0, 0, 0.194], ["Ca", "2g", 0, 0, 0.3982], ["Y", "1a", 0, 0, 0], ["Mg", "1d", 0.5, 0.5, 0.5], ["Mg", "2h", 0.5, 0.5, 0.0916], ["Mg", "2h", 0.5, 0.5, 0.2968]], "relaxed_in": "r²SCAN", "starting_structure": "a calculated one from the Alexandria database"}, "ground_state": {"method": "r²SCAN", "program": "dft", "energy_above_hull_meV_per_atom": 17, "magnetic_order": "ferromagnetic", "kind_of_order_is_decided_in_this_method": false}, "notes_on_the_results": {"notes": ["The plasma frequency is 4.55 eV in the ab plane and 4.16 along c, with a root mean square of 4.42.", "The resistivity times λ is 14.4 × 10⁻¹⁶ Ω m² in the ab plane and 15.6 along c, with a harmonic mean of 14.8.", "The mean plasma frequency is 3.04 eV for the majority spin and 3.21 eV for the minority spin, which add in squares. In these sums the two spins have 0.36 and 0.39 states per eV and atom, with root-mean-square velocities of 5.52 and 5.54 × 10⁵ m/s. With one relaxation time, the current's spin polarisation is 6%, in favour of the minority spin.", "The remaining notes are on the crystal's structure and ground state.", "The magnetic order is undecided, since the lowest states are too close to rank with confidence. DFT often gives a metal weak moments that the real one lacks, so this one's may not be real."]}, "run_times": {"this_property": ["r²SCAN single point with band energies, 10 runs (10 atoms, 324 k-points, spin-polarised): from 20 s (bands at 44 k-points) to 38 s (bands at 599 k-points) on 16 vCPUs (AMD EPYC), summing to 5.0 min.", "BoltzTraP2, band interpolation and Boltzmann transport, 5 runs (10 atoms, 20 bands): from 6 s (44 irreducible k-points) to 22 s (1,197 irreducible k-points) on 4 vCPUs (AMD EPYC), summing to 54 s.", "Together these used 84 vCPU-minutes."]}}